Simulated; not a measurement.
{"about": "The threshold displacement energy is the least kinetic energy that one atom of a crystal has to be given for a defect to be left behind. It decides which ions and electrons damage the crystal in plasma etching, ion implantation and electron microscopy, and it depends strongly on the direction of the kick.", "case": "N, bonded to 4 Ga, in GaN (wurtzite structure), kicked in one direction (about 3° off the line of one of its bonds, away from that neighbour, 68° from pointing at a bonded neighbour)", "series": ["Displacing N, bonded to 4 Ga, in GaN (wurtzite structure), as the kick's direction (indexed in hexagonal axes) changes", "Displacing an atom X, bonded to 4 A, in crystals AX of the wurtzite structure, with the kick's direction fixed (about 3° off the line of one of its bonds, away from that neighbour, 68° from pointing at a bonded neighbour), as the crystal changes"], "method": "Born–Oppenheimer molecular dynamics in r²SCAN, in VASP (plane waves to 400 eV, the PAW files Ga_d_GW, N_GW_new, the Γ point alone, no spin, and Gaussian smearing of 0.1 eV), in a cell of 192 atoms at the lattice constants of r²SCAN. One atom of the relaxed crystal is given the kick, and our own velocity Verlet integrator moves the atoms on VASP's forces. Friction on the half of the atoms that lie farthest from the kick stands in for the rest of the crystal. A trajectory ends once every atom is back on a site of its own element, though not necessarily its first one, or once the damage has stopped changing. What is left is then relaxed, and counts as damage if an atom is still out of place and the cell lies over 0.5 eV above the perfect one. The kick is raised in strides of 20%, or more while no atom gets far, and the first stride that leaves damage is halved. Where an atom first went over 1.8 bonds and came back, at under two thirds of the threshold, the kicks 9.5% on either side are tried too.", "limits": "The nuclei are classical and start at rest, with no thermal or zero-point motion, which would blur the threshold. The electrons stay in their lowest state without spin, so excited states and doping play no part. The cell as a whole is neutral, though a vacancy and an interstitial in it can take opposite charges. Damage counts as lasting if it's still there at the end, however small the barrier to its healing, so much of it may not survive at room temperature. A stronger kick doesn't always leave more damage, and a narrow window of damage can be missed between the kicks that were tried, or below them.", "tests_of_the_method": "The cell's size, the friction and the rules for ending a trajectory were tested without DFT, on 180 thresholds in eight classical models of Si, diamond, SiC, GaN, CdTe, quartz and MgO, against longer runs in cells of about 4,000 atoms with no friction, and with the damage relaxed in both. Of the thresholds for any damage, 60% were the same and 86% within 20%, but 8% differed by over a factor of 1.5, and those for a vacancy and an interstitial did about as well. In the same models a search in steps of 9.5% found a lower window of damage in a tenth of the cases, a median 30% lower. The PAW files' errors at short range are from two free atoms' energy in r²SCAN, in VASP at 400 eV, less that with all electrons, in PySCF. Of 24 relaxed vacancy–interstitial pairs that were drawn at random (in Al2O3, AlN, GaAs, Ge, MgO, Si3N4, SiC, SiGe, SiO2), and run for 0.5 ps at about 250 K, 24 lasted. ", "lab_check": "In tetrahedral semiconductors this method passed its check against measurements. It sets r²SCAN's least threshold for a vacancy and an interstitial, over 10 to 16 directions, against one study's least threshold for each atom, as measured by irradiation with electrons: Si in Si, 10.4 against 12.9 eV (−19%, Loferski and Rappaport, Phys. Rev. 111, 432 (1958)); Ge in Ge, 9.52 against 14.5 eV (−34%, Loferski and Rappaport, Phys. Rev. 111, 432 (1958)); C in diamond, 31.1 against 35 eV (−11%, Phys. Rev. B 14, 3690 (1976)); C in SiC (3C), 18 against 21 eV (−14%, Limoge, C. R. Physique 9, 370 (2008)); As in GaAs, 10.4 against 10 eV (+4%, Barry et al., IEEE Trans. Nucl. Sci. 37, 1726 (1990)); P in InP, 10.4 against 8 eV (+30%, Massarani and Bourgoin, Phys. Rev. B 34, 2470 (1986)); Ga in GaN, 23.7 against 19 eV (+25%, IEEE Trans. Nucl. Sci. (2002)). The median error is 19%, against a pass mark of 25%. Of the 13 pairs whose measured values differ by a factor of 1.5 or more, 11 are in the right order, against a mark of 80%, and the error in their log ratios is 32% of those ratios' size, against a mark of 50%. Our rule for an empty site was changed after InP's first results had been seen. That is 7 of the 14 atoms that were planned, and the rest were left out for their cost and their little use in chips. Indium in InP wasn't among them, as its two measurements disagree (3 to 4 eV, and 6.7), but our 10.4 eV is at least 55% over both, and with 6.7 the pairs' order would just miss its mark. Our damage may be among any element and has to last only a picosecond or less, whereas a measurement is put down to one element, and sees only defects that last far longer.", "crystal_in_r²SCAN": {"name": "GaN (wurtzite structure)", "axes_in_which_directions_are_indexed_Å": {"a": [3.188, 0.0, 0.0], "b": [-1.594, 2.761, 0.0], "c": [0.0, 0.0, 5.192]}, "volume_per_atom_Å³": 11.42, "masses_Da": {"Ga": 69.72, "N": 14.01}, "shortest_distance_between_the_supercell's_images_Å": 14.1, "the_struck_atom's_bonds_Å": {"Ga": [1.95, 1.95, 1.95, 1.96]}, "the_struck_atom's_Bader_charge": -1.6, "mean_Bader_charges": {"Ga": 1.6, "N": -1.6}}, "direction": {"name": "about 3° off the line of one of its bonds, away from that neighbour, 68° from pointing at a bonded neighbour", "unit_vector": [0.844, 0.454, -0.287], "atoms_near_its_line": [{"element": "Ga", "ahead_Å": 0.56, "aside_Å": 1.87}, {"element": "Ga", "ahead_Å": 0.65, "aside_Å": 1.84}, {"element": "Ga", "ahead_Å": 0.75, "aside_Å": 1.8}, {"element": "N", "ahead_Å": 2.6, "aside_Å": 1.85}, {"element": "N", "ahead_Å": 2.69, "aside_Å": 1.71}, {"element": "Ga", "ahead_Å": 3.25, "aside_Å": 1.85}, {"element": "Ga", "ahead_Å": 3.34, "aside_Å": 1.67}, {"element": "N", "ahead_Å": 4.27, "aside_Å": 1.44}]}, "threshold_displacement_energy_in_r²SCAN": {"for_any_lasting_damage": {"eV": 16.4, "between_eV": [15.7, 17.2]}, "for_a_vacancy_and_an_interstitial": {"eV": 16.4, "between_eV": [15.7, 17.2]}, "about": "Each is the middle of the two kicks that it lies between. The second needs an empty site: one that is left over when as many sites as possible are each given an atom of their own, within 0.8 of their shortest bond, or 0.65 for an atom of another element that has a nearer site. The second is usually sought up to three times the first, or 153 eV. The first also counts switched bonds and swapped atoms, if they cost over 0.5 eV. Either counts damage among any of the crystal's elements, and not only the struck one."}, "kicks_tried_in_r²SCAN": [{"kick_eV": 11.9, "outcome": "no damage: the crystal healed", "farthest_move_of_the_struck_atom_Å": 2.2, "most_kinetic_energy_of_another_atom_eV": 0.9, "fs": 111, "steps": 68, "drift_in_energy_as_percent_of_the_kick": 1.6}, {"kick_eV": 14.3, "outcome": "no damage: the crystal healed", "farthest_move_of_the_struck_atom_Å": 3.13, "most_kinetic_energy_of_another_atom_eV": 1.5, "fs": 321, "steps": 126, "drift_in_energy_as_percent_of_the_kick": 2.0}, {"kick_eV": 15.7, "outcome": "no damage: the crystal healed, after 2 N atoms had changed places", "farthest_move_of_the_struck_atom_Å": 4.03, "most_kinetic_energy_of_another_atom_eV": 3.6, "fs": 376, "steps": 153, "drift_in_energy_as_percent_of_the_kick": -0.2}, {"kick_eV": 17.2, "outcome": "damage (empty sites: 1 N; atoms between sites or sharing one: 2 N)", "farthest_move_of_the_struck_atom_Å": 4.76, "most_kinetic_energy_of_another_atom_eV": 1.2, "stored_energy_eV": 8.15, "fs": 478, "steps": 179, "drift_in_energy_as_percent_of_the_kick": 1.4}], "course_of_the_weakest_damaging_kick_in_r²SCAN": {"kick_eV": 17.2, "columns": ["fs", "the struck atom's distance from its site, Å", "its kinetic energy, eV", "the cell's potential energy, eV"], "rows": [[2.92, 0.44, 16.04, 1.18], [3.66, 0.55, 15.58, 1.65], [5.14, 0.77, 14.62, 2.6], [8.24, 1.19, 12.4, 4.73], [11.57, 1.6, 9.35, 7.54], [17.44, 2.18, 6.11, 10.49], [26.07, 2.88, 3.53, 12.94], [39.26, 3.62, 2.07, 12.44], [58.87, 4.43, 0.78, 13.52], [86.38, 4.64, 0.4, 13.79], [132.28, 4.71, 0.48, 13.24], [196.45, 4.51, 0.71, 12.94], [291.72, 4.14, 0.12, 12.23], [439.48, 4.45, 0.14, 11.38]], "highest_potential_energy": {"eV": 13.93, "as_percent_of_the_kick": 81, "fs": 64.4, "the_struck_atom's_distance_from_its_site_Å": 4.49}, "most_kinetic_energy_of_another_atom": {"element": "N", "eV": 1.17, "fs": 182.2}, "closest_approaches_Å": {"Ga–Ga": 2.79, "Ga–N": 1.63, "N–N": 1.19}, "error_of_the_PAW_files_for_two_free_atoms_that_close_as_percent_of_the_kick": {"Ga–N": 0.5, "N–N": 0.5}}, "what_it_leaves_in_r²SCAN": {"kick_eV": 17.2, "the_struck_atom_ends": "sharing a site of N with an atom of N, 4.4 Å from its start", "empty_sites": [{"element": "N", "from_the_struck_atom's_site_Å": 0.0}], "atoms_out_of_place": 2, "those_atoms": [{"atom": "the struck N (number 2)", "moved_Å": 4.37, "nearest_site": "N", "from_that_site_Å": 0.84, "from_the_nearest_empty_site_or_its_periodic_image_Å": 4.37, "shares_that_site_with_number": 19, "neighbours_Å": [["N", 1.45], ["Ga", 1.84], ["Ga", 1.85], ["Ga", 2.25]]}, {"atom": "another N (number 19)", "moved_Å": 0.64, "nearest_site": "N", "from_that_site_Å": 0.64, "from_the_nearest_empty_site_or_its_periodic_image_Å": 4.46, "shares_that_site_with_number": 2, "neighbours_Å": [["N", 1.45], ["Ga", 1.82], ["Ga", 1.82]]}], "atoms_that_took_a_like_atom's_site": 0, "stored_energy_eV": 8.15, "stored_as_percent_of_the_kick": 47}, "energies_by_method": {"about": "Single points in VASP, without spin, on the r²SCAN structures from the kick of 17.2 eV, each less the perfect cell's energy in the same method. They show how far the methods agree on the energies behind the threshold, and aren't thresholds themselves.", "potential_energy_of_its_highest_frame": {"r²SCAN": {"eV": 13.93}, "PBEsol": {"eV": 12.95, "percent_over_r²SCAN": -7.0}, "RPBE": {"eV": 13.26, "percent_over_r²SCAN": -4.8}, "HSE06": {"eV": 14.11, "percent_over_r²SCAN": 1.3}, "with_other_settings": {"r²SCAN on four k-points": {"eV": 14.04, "percent_over_r²SCAN": 0.8}, "r²SCAN at 900 eV, with the PAW files Ga_d_GW, N_h_GW": {"eV": 13.96, "percent_over_r²SCAN": 0.3}}, "the_methods_agree_on_its_sign": true}, "energy_stored_in_the_relaxed_damage": {"r²SCAN": {"eV": 8.15}, "PBEsol": {"eV": 7.39, "percent_over_r²SCAN": -9.4}, "RPBE": {"eV": 7.71, "percent_over_r²SCAN": -5.3}, "HSE06": {"eV": 8.01, "percent_over_r²SCAN": -1.7}, "with_other_settings": {"r²SCAN on four k-points": {"eV": 8.26, "percent_over_r²SCAN": 1.4}, "r²SCAN at 900 eV, with the PAW files Ga_d_GW, N_h_GW": {"eV": 8.12, "percent_over_r²SCAN": -0.4}}, "the_methods_agree_on_its_sign": true}, "spin": "In r²SCAN, a start from parallel moments on the atoms around the damage finds no lower state with spin."}, "projectiles_from_r²SCAN's_threshold_for_any_damage": {"about": "The least energy with which each could hand a free atom of this element 16.4 eV, in one head-on collision. These aren't a real ion's thresholds: it loses energy on its way in and pushes on several atoms at once, but in a compound can hand on more by way of another element's atom.", "ions_eV": {"H": 65.5, "He": 23.7, "B": 16.7, "F": 16.8, "Ar": 21.3, "As": 30.9, "Xe": 47.1}, "electron_keV": 95.7}, "structures": {"about": "Lengths are in Å, positions are Cartesian, and atoms are counted from 0.", "primitive_cell": {"symbols": ["Ga", "Ga", "N", "N"], "cell": [[3.1878, 0.0, 0.0], [-1.5939, 2.7608, 0.0], [0.0, 0.0, 5.1916]], "positions": [[0.0, 1.8405, 0.0001], [1.5939, 0.9203, 2.5959], [0.0, 1.8405, 1.956], [1.5939, 0.9203, 4.5518]]}, "struck_atom_of_the_primitive_cell": 2, "supercell_in_primitive_vectors": [[3, 3, -2], [-3, -3, -2], [1, 5, 0]], "struck_atom_of_the_supercell": {"number": 2, "starts_at": [-3.188, -3.681, -8.427]}, "supercell_after_the_kick_of_17.2_eV": {"symbols": ["Ga", "Ga", "N", "N", "Ga", "Ga", "N", "N", "Ga", "Ga", "N", "N", "Ga", "Ga", "N", "N", "Ga", "Ga", "N", "N", "Ga", "Ga", "N", "N", "Ga", "Ga", "N", "N", "Ga", "Ga", "N", "N", "Ga", "Ga", "N", "N", "Ga", "Ga", "N", "N", "Ga", "Ga", "N", "N", "Ga", "Ga", "N", "N", "Ga", "Ga", "N", "N", "Ga", "Ga", "N", "N", "Ga", "Ga", "N", "N", "Ga", "Ga", "N", "N", "Ga", "Ga", "N", "N", "Ga", "Ga", "N", "N", "Ga", "Ga", "N", "N", "Ga", "Ga", "N", "N", "Ga", "Ga", "N", "N", "Ga", "Ga", "N", "N", "Ga", "Ga", "N", "N", "Ga", "Ga", "N", "N", "Ga", "Ga", "N", "N", "Ga", "Ga", "N", "N", "Ga", "Ga", "N", "N", "Ga", "Ga", "N", "N", "Ga", "Ga", "N", "N", "Ga", "Ga", "N", "N", "Ga", "Ga", "N", "N", "Ga", "Ga", "N", "N", "Ga", "Ga", "N", "N", "Ga", "Ga", "N", "N", "Ga", "Ga", "N", "N", "Ga", "Ga", "N", "N", "Ga", "Ga", "N", "N", "Ga", "Ga", "N", "N", "Ga", "Ga", "N", "N", "Ga", "Ga", "N", "N", "Ga", "Ga", "N", "N", "Ga", "Ga", "N", "N", "Ga", "Ga", "N", "N", "Ga", "Ga", "N", "N", "Ga", "Ga", "N", "N", "Ga", "Ga", "N", "N", "Ga", "Ga", "N", "N", "Ga", "Ga", "N", "N"], "cell": [[4.7818, 8.2823, -10.3832], [-4.7818, -8.2823, -10.3832], [-4.7818, 13.8038, 0.0]], "positions": [[-3.16, -3.64, -10.48], [-1.61, -4.66, -7.73], [0.4, -2.05, -10.31], [-1.62, -4.62, -5.81], [-4.89, -0.89, -10.37], [-3.2, -1.82, -7.78], [-4.8, -0.93, -8.42], [-3.19, -1.86, -5.85], [-6.41, 1.85, -10.39], [-4.79, 0.93, -7.78], [-6.39, 1.84, -8.43], [-4.78, 0.92, -5.83], [-7.98, 4.6, -10.39], [-6.39, 3.68, -7.79], [-7.98, 4.59, -8.43], [-6.37, 3.67, -5.84], [-1.62, -0.91, -15.63], [-0.07, -1.8, -13.11], [-1.68, -0.87, -13.72], [-0.51, -1.64, -11.36], [-1.82, -0.78, -10.42], [0.05, -1.86, -8.09], [-1.66, -0.91, -8.48], [0.01, -1.84, -5.95], [-1.55, -0.94, -5.24], [-0.01, -1.84, -2.62], [-1.6, -0.92, -3.27], [-0.01, -1.84, -0.66], [-3.18, 1.85, -15.57], [-1.62, 0.93, -12.98], [-3.21, 1.86, -13.62], [-1.68, 1.05, -11.03], [-3.25, 1.91, -10.37], [-1.61, 0.92, -7.78], [-3.21, 1.85, -8.42], [-1.6, 0.92, -5.83], [-3.18, 1.84, -5.19], [-1.59, 0.92, -2.6], [-3.19, 1.84, -3.23], [-1.58, 0.92, -0.64], [-4.8, 4.61, -10.38], [-3.19, 3.69, -7.78], [-4.8, 4.6, -8.42], [-3.18, 3.68, -5.83], [-4.78, 4.6, -5.19], [-3.18, 3.68, -2.59], [-4.77, 4.6, -3.24], [-3.13, 3.68, -0.64], [-6.39, 7.35, -10.38], [-4.78, 6.44, -7.78], [-6.4, 7.34, -8.43], [-4.79, 6.44, -5.83], [0.01, 1.83, -15.57], [1.57, 0.89, -12.96], [0.0, 1.83, -13.62], [1.6, 0.9, -11.01], [-0.01, 1.81, -10.38], [1.61, 0.95, -7.74], [0.0, 1.82, -8.42], [1.6, 0.94, -5.8], [0.0, 1.84, -5.19], [1.6, 0.92, -2.61], [0.0, 1.85, -3.23], [1.6, 0.91, -0.65], [0.02, 1.83, -0.01], [1.58, 0.9, 2.6], [0.02, 1.87, 1.95], [1.59, 0.91, 4.55], [-1.58, 4.6, -15.57], [0.0, 3.67, -12.97], [-1.59, 4.59, -13.62], [0.01, 3.66, -11.02], [-1.58, 4.57, -10.38], [0.0, 3.67, -7.79], [-1.59, 4.58, -8.43], [0.01, 3.68, -5.83], [-1.59, 4.59, -5.19], [0.01, 3.69, -2.61], [-1.58, 4.6, -3.23], [0.04, 3.68, -0.63], [-3.19, 7.36, -15.57], [-1.59, 6.43, -12.99], [-3.18, 7.35, -13.62], [-1.57, 6.4, -11.03], [-3.15, 7.3, -10.38], [-1.58, 6.42, -7.79], [-3.18, 7.33, -8.42], [-1.6, 6.43, -5.83], [-3.19, 7.35, -5.18], [-1.61, 6.44, -2.6], [-3.2, 7.35, -3.23], [-1.65, 6.44, -0.64], [-4.78, 10.12, -15.59], [-3.18, 9.19, -12.98], [-4.76, 10.12, -13.65], [-3.11, 9.11, -11.04], [-4.68, 9.93, -10.27], [-3.15, 9.15, -7.74], [-4.8, 9.97, -8.31], [-3.17, 9.18, -5.8], [-4.77, 10.15, -5.25], [-3.21, 9.2, -2.61], [-4.79, 10.12, -3.27], [-3.21, 9.21, -0.65], [1.59, 4.6, -15.55], [3.19, 3.68, -12.99], [1.59, 4.6, -13.61], [3.18, 3.68, -11.04], [1.59, 4.6, -10.39], [3.19, 3.69, -7.79], [1.59, 4.59, -8.44], [3.19, 3.68, -5.84], [1.6, 4.6, -5.19], [3.22, 3.72, -2.58], [1.61, 4.61, -3.22], [3.22, 3.68, -0.6], [-0.01, 7.36, -15.57], [1.6, 6.45, -12.99], [0.0, 7.36, -13.62], [1.6, 6.44, -11.03], [0.0, 7.36, -10.39], [1.58, 6.43, -7.81], [0.0, 7.36, -8.43], [1.57, 6.43, -5.86], [-0.01, 7.36, -5.2], [1.58, 6.47, -2.61], [-0.03, 7.37, -3.24], [1.43, 6.46, -0.64], [-1.6, 10.12, -15.57], [0.0, 9.21, -12.97], [-1.59, 10.12, -13.62], [0.02, 9.2, -11.02], [-1.57, 10.12, -10.38], [0.0, 9.2, -7.79], [-1.6, 10.13, -8.42], [0.01, 9.2, -5.83], [-1.58, 10.11, -5.17], [-0.02, 9.22, -2.59], [-1.61, 10.13, -3.22], [-0.04, 9.22, -0.63], [-3.18, 12.88, -15.58], [-1.59, 11.96, -12.97], [-3.17, 12.88, -13.64], [-1.46, 11.95, -11.03], [-2.96, 12.92, -10.26], [-1.52, 11.96, -7.74], [-3.04, 12.95, -8.31], [-1.56, 11.95, -5.79], [-3.2, 12.87, -5.25], [-1.61, 11.97, -2.6], [-3.2, 12.89, -3.26], [-1.61, 11.97, -0.64], [3.19, 7.36, -10.39], [4.77, 6.45, -7.79], [3.19, 7.37, -8.43], [4.78, 6.45, -5.84], [1.61, 10.12, -10.39], [3.19, 9.22, -7.8], [1.6, 10.13, -8.44], [3.19, 9.22, -5.86], [0.08, 12.89, -10.38], [1.64, 11.96, -7.78], [0.07, 12.89, -8.42], [1.61, 11.97, -5.83], [0.02, 12.88, -5.18], [1.59, 11.97, -2.59], [-0.01, 12.89, -3.23], [1.57, 12.01, -0.64], [-1.6, 15.62, -15.56], [-0.01, 14.72, -12.97], [-1.61, 15.63, -13.61], [-0.01, 14.73, -11.02], [-1.6, 15.66, -10.38], [0.0, 14.73, -7.78], [-1.58, 15.66, -8.43], [0.0, 14.72, -5.83], [-1.58, 15.65, -5.17], [0.0, 14.73, -2.59], [-1.59, 15.67, -3.22], [0.0, 14.73, -0.63], [3.22, 12.89, -10.38], [4.85, 11.98, -7.79], [3.25, 12.89, -8.43], [4.8, 11.96, -5.84], [1.56, 15.66, -10.39], [3.17, 14.72, -7.78], [1.59, 15.64, -8.43], [3.19, 14.72, -5.83], [-0.02, 18.41, -10.39], [1.58, 17.48, -7.79], [0.0, 18.41, -8.43], [1.6, 17.48, -5.84]]}}, "run_times": ["r²SCAN relaxation of the crystal's own cell in VASP (4 atoms): 282 s on 16 vCPUs (AMD EPYC).", "r²SCAN relaxation in VASP (192 atoms): 1,568 s on 32 vCPUs (AMD EPYC).", "a leg of a r²SCAN trajectory in VASP, 10 runs (192 atoms): 1,054 to 7,449 s each on 32 vCPUs (AMD EPYC, Intel Xeon).", "r²SCAN relaxation after a trajectory, in VASP (192 atoms): 2,133 s on 32 vCPUs (AMD EPYC).", "single points in VASP (r²SCAN, PBEsol, RPBE), 3 runs (192 atoms): 431 to 567 s each on 32 vCPUs (AMD EPYC, Intel Xeon).", "single point in VASP (r²SCAN), 7 runs (192 atoms): 691 to 1,922 s each on 32 vCPUs (AMD EPYC, Intel Xeon).", "single points in VASP (r²SCAN, HSE06), 3 runs (192 atoms): 3,691 to 4,206 s each on 32 vCPUs (AMD EPYC).", "r²SCAN single point in VASP, with Bader's charges by critic2 (192 atoms): 369 s on 32 vCPUs (AMD EPYC)."]}